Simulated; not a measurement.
{"formula": "MnF2", "space_group": "P4_2/mnm", "property": "relaxed structure and ground state", "method": {"name": "r²SCAN", "program": "dft", "in_general": "The crystal is relaxed with density functional theory in a plane-wave PAW code, using r²SCAN, a meta-GGA functional, with spin. DFT starts from a learned potential's guess (PET-MAD or PET-OMat) where that lies near the starting structure, and from the starting structure too where the guess goes far. A few collinear magnetic orders are tried wherever a moment survives, and the relaxation keeps the starting symmetry unless such an order lowers it. All this is at 0 K, for perfectly ordered crystals, without zero-point energy, spin–orbit coupling, a Hubbard U or long-range dispersion forces."}, "structure": {"cell": {"a": 4.867, "c": 3.294}, "sites": [["Mn", "2a", 0, 0, 0], ["F", "4f", 0.3038, 0.3038, 0]], "relaxed_in": "r²SCAN", "starting_structure": "a measured one from the Crystallography Open Database", "before_relaxation": {"space_group": "P4_2/mnm", "cell": {"a": 4.874, "c": 3.311}, "sites": [["Mn", "2a", 0, 0, 0], ["F", "4f", 0.3053, 0.3053, 0]]}}, "values": {"volume_Å3_per_atom": 13.0, "density_g_per_cm3": 3.96, "formation_energy_eV_per_atom": -2.892, "cohesive_energy_eV_per_atom": 4.55, "band_gap_eV": 3.0, "least_direct_gap_eV": 3.04, "magnetic_order": "antiferromagnetic", "net_spin_moment_μB_per_formula_unit": 0.0, "largest_atomic_spin_moment_μB": 4.22}, "measured": ["Measured at an unlisted temperature: a = 4.874 Å and c = 3.311 Å (Baur and Khan, Acta Crystallographica B, 1971; COD 9007535). The relaxed volume is 0.8% smaller. In the measured cell, the relaxed fractional coordinates put every atom within 0.01 Å of its measured place."], "notes_on_the_results": {"notes": ["Relaxed MnF₂: space group P4_2/mnm, 6 atoms in the primitive cell, 13.00 Å³ per atom, 3.96 g/cm³", "Neighbours: Mn has 6 F (2 at 2.09 and 4 at 2.13 Å) [MnF₆ octahedron, angles 79 to 101°]. F has 3 Mn (1 at 2.09 and 2 at 2.13 Å). The shortest Mn–Mn distance is 3.29 Å.", "Formation energy: −2.892 eV per atom, from antiferromagnetic δ-Mn (space group Im-3m, lower in r²SCAN than its usual form) and F₂ molecules.", "Cohesive energy: 4.55 eV per atom, from free atoms. The elements' own are Mn 3.23, F 0.88.", "Magnetism: antiferromagnetic, with no net moment. Spins are parallel out to 3.29 Å, and opposed in all of the Mn–Mn pairs at 3.82 Å and in none at 4.87 Å. The spins form alternating (100) layers, 2.4 Å apart. The moments within atomic spheres, whose radii are about 0.4 of each atom's shortest bond and so grow with it, are Mn ±4.22 μB.", "This is the lowest state found from nine collinear starts. On the structure relaxed from parallel spins, rougher runs with fewer k-points give the states these energies in meV per Mn, by the share of Mn–Mn pairs that are opposed: this order (none at 3.31 Å, all at 3.82 Å and none at 4.87 Å), −31; half at 3.31 Å, 3/4 at 3.82 Å and none at 4.87 Å, −24; none at 3.31 Å, half at 3.82 Å and all at 4.87 Å, −16.3; none at 3.31 Å, half at 3.82 Å and half at 4.87 Å, −16.2; all at 3.31 Å, half at 3.82 Å and none at 4.87 Å, −15.6; parallel, 0. With each relaxed and with the full k-points, this state lies 32 meV per Mn below parallel spins. The list leaves out further states, from −15.6 up.", "Band gap (r²SCAN): 3.00 eV, indirect, from X to Γ. The least direct gap is 3.04 eV, at Γ."]}, "run_times": {"this_calculation": ["r²SCAN single point, 13 runs (spin-polarised): from 3 s (6 atoms, 72 k-points, light settings) to 36 s (6 atoms, 448 k-points) on 4 vCPUs (Intel Xeon), summing to 2.8 min.", "r²SCAN relaxation (6 atoms, 175 k-points, spin-polarised, 5 steps): 17 s on 4 vCPUs (Intel Xeon).", "r²SCAN relaxation (6 atoms, 448 k-points, spin-polarised, 6 steps): 20 s on 16 vCPUs (Intel Xeon).", "r²SCAN single point with band energies, 2 runs (6 atoms, 448 k-points, spin-polarised): 16 s (bands at 141 k-points) and 23 s (bands at 35 k-points) on 4 vCPUs (Intel Xeon).", "Together these used 20 vCPU-minutes."]}}